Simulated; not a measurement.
{"formula": "C10H10Br2CdN2", "space_group": "Pnnm", "property": "electric field gradients and quadrupole couplings", "method": {"name": "r²SCAN+rVV10", "program": "dft", "known_error": "In our tests on 74 crystals, 83 quadrupole couplings of various elements lay typically 10% from the measured ones, and within 25% four times in five, though small ones can be far off."}, "notes": ["The gradients are for atoms at rest. Vzz is the tensor's principal value of largest size. A coupling is the size of eQVzz/h, for the isotope's tabulated quadrupole moment Q (Stone, IAEA, INDC(NDS)-0833, 2021). A site's number counts its element's sites in the structure's order.", "Our tests had no ²H, and no ¹⁴N in a molecule. Where water or a CH₃, NH₃ or NH₄ group turns, a measured coupling is an average, and can be far smaller.", "The remaining notes are on the crystal's structure and ground state.", "The gap in r²SCAN+rVV10 is typically 20 to 30% too narrow, by our tests."], "structure": {"cell": {"a": 8.423, "b": 18.339, "c": 3.899}, "sites": [["N", "4g", 0.1809, 0.0956, 0], ["H", "4g", -0.001, 0.1701, 0], ["H", "4g", 0.1808, 0.2789, 0], ["H", "4g", 0.3741, 0.0273, 0], ["H", "4g", 0.4272, 0.8717, 0], ["H", "4g", 0.4718, 0.2574, 0], ["Cd", "2a", 0, 0, 0], ["C", "4g", 0.1271, 0.1642, 0], ["C", "4g", 0.2278, 0.2239, 0], ["C", "4g", 0.3375, 0.0839, 0], ["C", "4g", 0.3905, 0.2117, 0], ["C", "4g", 0.4469, 0.1405, 0], ["Br", "4g", 0.3202, 0.4281, 0]], "relaxed_in": "r²SCAN+rVV10", "starting_structure": "a measured one from the Crystallography Open Database"}, "values": {"sites": {"N": {"Vzz_1e21_V_per_m2": -7.01, "asymmetry": 0.23, "isotope": "14N", "quadrupole_coupling_size_MHz": 3.47, "highest_NQR_line_MHz": 2.8}, "H1": {"Vzz_1e21_V_per_m2": 2.77, "asymmetry": 0.08, "isotope": "2H", "quadrupole_coupling_size_MHz": 0.191, "highest_NQR_line_MHz": 0.147}, "H2": {"Vzz_1e21_V_per_m2": 2.82, "asymmetry": 0.05, "isotope": "2H", "quadrupole_coupling_size_MHz": 0.195, "highest_NQR_line_MHz": 0.149}, "H3": {"Vzz_1e21_V_per_m2": 2.81, "asymmetry": 0.09, "isotope": "2H", "quadrupole_coupling_size_MHz": 0.194, "highest_NQR_line_MHz": 0.15}, "H4": {"Vzz_1e21_V_per_m2": 2.8, "asymmetry": 0.07, "isotope": "2H", "quadrupole_coupling_size_MHz": 0.193, "highest_NQR_line_MHz": 0.148}, "H5": {"Vzz_1e21_V_per_m2": 2.84, "asymmetry": 0.02, "isotope": "2H", "quadrupole_coupling_size_MHz": 0.197, "highest_NQR_line_MHz": 0.149}, "Cd": {"Vzz_1e21_V_per_m2": -9.7, "asymmetry": 0.06}, "C1": {"Vzz_1e21_V_per_m2": 3.06, "asymmetry": 0.78}, "C2": {"Vzz_1e21_V_per_m2": 3.0, "asymmetry": 0.04}, "C3": {"Vzz_1e21_V_per_m2": 3.15, "asymmetry": 0.77}, "C4": {"Vzz_1e21_V_per_m2": 3.89, "asymmetry": 0.06}, "C5": {"Vzz_1e21_V_per_m2": 3.14, "asymmetry": 0.05}, "Br": {"Vzz_1e21_V_per_m2": -13.2, "asymmetry": 0.06, "Vzz_axis": "at 89° to its shortest bond (to Cd)", "isotope": "79Br", "quadrupole_coupling_size_MHz": 98.2, "highest_NQR_line_MHz": 49.1}}}, "ground_state": {"method": "r²SCAN+rVV10", "program": "dft", "energy_above_hull_meV_per_atom": 186, "magnetic_order": "none"}, "notes_on_the_results": {"notes": ["Among the atoms of Br, Vzz lies along 2 different directions.", "By Löwdin's projections, Br's p orbital along the axis of Vzz holds 1.96 electrons, and the two across it 1.87 each on average. These counts move charge from anions to cations, so they compare only between sites with like neighbours, and to about 0.03 electron. In our tests an imbalance of under 0.2 electron followed the gradient poorly."]}, "run_times": {"this_property": ["r²SCAN+rVV10 single point with electric field gradients (50 atoms, 64 k-points): 15 s on 16 vCPUs (AMD EPYC).", "r²SCAN+rVV10 single point (50 atoms, 64 k-points): 24 s on 16 vCPUs (AMD EPYC).", "Together these used 10 vCPU-minutes."]}}